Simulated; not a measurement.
{"series": "Core levels of the products of the adsorption of HBr on monoclinic HfO₂(-111)", "what_changes": "how the surface is ended", "about": "These values are gathered from the members' own records, and the series may have further members that aren't given here. A pair of members is compared in the methods that have both. The methods disagree on it if two put it in opposite orders, each by more than any stated margin, and it's otherwise too close to tell if one is within that margin. Signs are counted likewise. A percentage is null where the mean size is within the margin. Agreement between methods doesn't show that they're right.", "quantities": [{"quantity": "Br 3d5/2 binding energy from the clean face's vacuum level, in eV", "methods_and_checks": ["Plane-wave PAW DFT in VASP 6.6.1, as the difference of total energies with and without a core hole, corrected on a surface for the hole's periodic images. Each functional takes the same structure, which r²SCAN+rVV10 in our DFT code relaxed, mostly from a learned potential's proposal. Each element's binding energies are tied to one measured line, so the functionals' agreement on their size shows little, and it's their changes between members that test them. The runs have a frozen core, and on our test molecules r²SCAN's 2p shifts of Al, Si, P and S were on average 6 to 7% larger than all-electron PySCF's, by up to 0.6 eV, and some metals' were off by as large a share or more. A small shift whose initial- and final-state parts nearly cancel can be off by a larger one. A member with unlike atoms of an element gives the sort that its note names. Unless the quantity names an element, that atom can be of another element from one member to the next, as the one that binds comes first. Outside metals each face has its own zero, its vacuum level, so a change of binding energy between faces includes that of their potentials, and spectra wouldn't show it as it stands. Members can differ in their site and coverage, and their own records have the known errors."], "members": [{"member": "bare monoclinic HfO₂(-111)", "note": "3d5/2 of Br, bonded to Hf of the surface; its sort is unchecked against measurements", "r²SCAN": 73.71, "HSE06": 73.71, "PBEsol": 73.78}, {"member": "hydroxylated monoclinic HfO₂(-111), with 2.3 terminal OH and 2.3 bridging OH per nm²", "note": "3d5/2 of Br, bonded to Hf of the surface; its sort is unchecked against measurements", "r²SCAN": 73.75, "HSE06": 73.75, "PBEsol": 73.8}, {"member": "hydroxylated monoclinic HfO₂(-111), with 2.3 terminal OH, 2.3 bridging OH and 2.3 H₂O per nm²", "note": "3d5/2 of Br, bonded to Hf of the surface; its sort is unchecked against measurements", "r²SCAN": 73.3, "HSE06": 73.3, "PBEsol": 73.38}], "agreement": {"margin": 0.1, "all methods": {"on_each_member's_sign": {"agree": 3, "disagree": 0}, "on_each_pair's_order": {"agree": 2, "disagree": 0, "too_close_to_tell": 1}}, "HSE06 against r²SCAN": {"on_each_member's_sign": {"agree": 3, "disagree": 0}, "on_each_pair's_order": {"agree": 2, "disagree": 0, "too_close_to_tell": 1}, "mean_difference": 0.0, "mean_absolute_difference_as_percent_of_the_mean_size": 0.0, "mean_absolute_difference_in_changes_between_members_as_percent_of_their_mean_size": 0.0}, "PBEsol against r²SCAN": {"on_each_member's_sign": {"agree": 3, "disagree": 0}, "on_each_pair's_order": {"agree": 2, "disagree": 0, "too_close_to_tell": 1}, "mean_difference": 0.0667, "mean_absolute_difference_as_percent_of_the_mean_size": 0.1, "mean_absolute_difference_in_changes_between_members_as_percent_of_their_mean_size": 6.7}}}, {"quantity": "shift from free HBr's Br bonded to H, in eV", "methods_and_checks": ["Plane-wave PAW DFT in VASP 6.6.1, as the difference of total energies with and without a core hole, corrected on a surface for the hole's periodic images. Each functional takes the same structure, which r²SCAN+rVV10 in our DFT code relaxed, mostly from a learned potential's proposal. Each element's binding energies are tied to one measured line, so the functionals' agreement on their size shows little, and it's their changes between members that test them. The runs have a frozen core, and on our test molecules r²SCAN's 2p shifts of Al, Si, P and S were on average 6 to 7% larger than all-electron PySCF's, by up to 0.6 eV, and some metals' were off by as large a share or more. A small shift whose initial- and final-state parts nearly cancel can be off by a larger one. A member with unlike atoms of an element gives the sort that its note names. Unless the quantity names an element, that atom can be of another element from one member to the next, as the one that binds comes first. Outside metals each face has its own zero, its vacuum level, so a change of binding energy between faces includes that of their potentials, and spectra wouldn't show it as it stands. Members can differ in their site and coverage, and their own records have the known errors."], "members": [{"member": "bare monoclinic HfO₂(-111)", "note": "3d5/2 of Br, bonded to Hf of the surface; counted from free HBr's Br bonded to H; its sort is unchecked against measurements", "r²SCAN": -3.65, "HSE06": -3.65, "PBEsol": -3.58}, {"member": "hydroxylated monoclinic HfO₂(-111), with 2.3 terminal OH and 2.3 bridging OH per nm²", "note": "3d5/2 of Br, bonded to Hf of the surface; counted from free HBr's Br bonded to H; its sort is unchecked against measurements", "r²SCAN": -3.61, "HSE06": -3.61, "PBEsol": -3.56}, {"member": "hydroxylated monoclinic HfO₂(-111), with 2.3 terminal OH, 2.3 bridging OH and 2.3 H₂O per nm²", "note": "3d5/2 of Br, bonded to Hf of the surface; counted from free HBr's Br bonded to H; its sort is unchecked against measurements", "r²SCAN": -4.06, "HSE06": -4.06, "PBEsol": -3.98}], "agreement": {"margin": 0.1, "all methods": {"on_each_member's_sign": {"agree": 3, "disagree": 0}, "on_each_pair's_order": {"agree": 2, "disagree": 0, "too_close_to_tell": 1}}, "HSE06 against r²SCAN": {"on_each_member's_sign": {"agree": 3, "disagree": 0}, "on_each_pair's_order": {"agree": 2, "disagree": 0, "too_close_to_tell": 1}, "mean_difference": 0.0, "mean_absolute_difference_as_percent_of_the_mean_size": 0.0, "mean_absolute_difference_in_changes_between_members_as_percent_of_their_mean_size": 0.0}, "PBEsol against r²SCAN": {"on_each_member's_sign": {"agree": 3, "disagree": 0}, "on_each_pair's_order": {"agree": 2, "disagree": 0, "too_close_to_tell": 1}, "mean_difference": 0.0667, "mean_absolute_difference_as_percent_of_the_mean_size": 1.8, "mean_absolute_difference_in_changes_between_members_as_percent_of_their_mean_size": 6.7}}}, {"quantity": "shift from the substrate's own line, of a surface atom that the species has changed, in eV", "methods_and_checks": ["Plane-wave PAW DFT in VASP 6.6.1, as the difference of total energies with and without a core hole, corrected on a surface for the hole's periodic images. Each functional takes the same structure, which r²SCAN+rVV10 in our DFT code relaxed, mostly from a learned potential's proposal. Each element's binding energies are tied to one measured line, so the functionals' agreement on their size shows little, and it's their changes between members that test them. The runs have a frozen core, and on our test molecules r²SCAN's 2p shifts of Al, Si, P and S were on average 6 to 7% larger than all-electron PySCF's, by up to 0.6 eV, and some metals' were off by as large a share or more. A small shift whose initial- and final-state parts nearly cancel can be off by a larger one. A member with unlike atoms of an element gives the sort that its note names. Unless the quantity names an element, that atom can be of another element from one member to the next, as the one that binds comes first. Outside metals each face has its own zero, its vacuum level, so a change of binding energy between faces includes that of their potentials, and spectra wouldn't show it as it stands. Members can differ in their site and coverage, and their own records have the known errors."], "members": [{"member": "bare monoclinic HfO₂(-111)", "note": "4f7/2 of surface Hf bonded to 6 O, and to Br of the species; its sort is unchecked against measurements", "r²SCAN": 0.08, "HSE06": 0.09, "PBEsol": 0.07}, {"member": "hydroxylated monoclinic HfO₂(-111), with 2.3 terminal OH and 2.3 bridging OH per nm²", "note": "4f7/2 of surface Hf bonded to 6 O, and to Br of the species; its sort is unchecked against measurements", "r²SCAN": 0.15, "HSE06": 0.16, "PBEsol": 0.13}, {"member": "hydroxylated monoclinic HfO₂(-111), with 2.3 terminal OH, 2.3 bridging OH and 2.3 H₂O per nm²", "note": "4f7/2 of surface Hf bonded to 6 O, and to Br of the species; its sort is unchecked against measurements", "r²SCAN": 0.17, "HSE06": 0.18, "PBEsol": 0.16}], "agreement": {"margin": 0.1, "all methods": {"on_each_member's_sign": {"agree": 2, "disagree": 0, "too_close_to_tell": 1}, "on_each_pair's_order": {"agree": 0, "disagree": 0, "too_close_to_tell": 3}}, "HSE06 against r²SCAN": {"on_each_member's_sign": {"agree": 2, "disagree": 0, "too_close_to_tell": 1}, "on_each_pair's_order": {"agree": 0, "disagree": 0, "too_close_to_tell": 3}, "mean_difference": 0.01, "mean_absolute_difference_as_percent_of_the_mean_size": 7.5, "mean_absolute_difference_in_changes_between_members_as_percent_of_their_mean_size": null}, "PBEsol against r²SCAN": {"on_each_member's_sign": {"agree": 2, "disagree": 0, "too_close_to_tell": 1}, "on_each_pair's_order": {"agree": 0, "disagree": 0, "too_close_to_tell": 3}, "mean_difference": -0.0133, "mean_absolute_difference_as_percent_of_the_mean_size": 10.0, "mean_absolute_difference_in_changes_between_members_as_percent_of_their_mean_size": null}}}]}